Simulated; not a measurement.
{"formula": "Ag5BiF8", "space_group": "I-4m2", "property": "band gap under pressure", "method": {"name": "r²SCAN, from cells of slightly less and more volume with the shape and atoms relaxed, at 0 K", "program": "dft", "known_error": "In our tests of r²SCAN on nine mostly stiff crystals without moments, the gap's dE/d ln V was on average 1.0 eV from the measured one and its dE/dP 7 meV per GPa, though a soft crystal's error per GPa can be many times that."}, "notes": ["The slopes leave out spin–orbit coupling, which can change them.", "The remaining notes are on the crystal's structure and ground state.", "r²SCAN puts Cu's and Ag's filled d levels too high, so such a compound's gap is typically 1 to 2 eV too narrow, and can close."], "structure": {"cell": {"a": 7.478, "c": 7.419}, "sites": [["Ag", "2a", 0, 0, 0], ["Ag", "8i", 0.249, 0, 0.328], ["Bi", "2c", 0, 0.5, 0.25], ["F", "8i", 0.2051, 0, 0.6539], ["F", "8i", 0.3168, 0, 0.0143]], "relaxed_in": "r²SCAN", "starting_structure": "a calculated one from the Alexandria database"}, "values": {"gap_slope_with_pressure_meV_per_GPa": -26.9, "gap_slope_with_log_volume_eV": 2.14, "least_direct_gap_slope_with_log_volume_eV": 1.97, "hydrostatic_bulk_modulus_GPa": 79.7}, "ground_state": {"method": "r²SCAN", "program": "dft", "energy_above_hull_meV_per_atom": 7, "band_gap_eV": 1.84, "band_gap_with_spin_orbit_eV": 1.79, "magnetic_order": "none"}, "notes_on_the_results": {"notes": ["With 2% less and more volume (steps of 0.02 in ln V), and the shape and atoms relaxed, the pressure changes by +1.69 and −1.50 GPa, which is a bulk modulus of 79.7 GPa. Each 1% of volume changes a by 0.42% and c by 0.15%.", "The r²SCAN gap changes by −44 meV when squeezed and by +41 meV when stretched, so dE/d ln V is 2.14 eV and dE/dP is −26.9 meV per GPa.", "The least direct gap changes by −40 meV when squeezed and by +39 meV when stretched, so its dE/d ln V is 1.97 eV and its dE/dP is −24.8 meV per GPa.", "The remaining notes are on the crystal's structure and ground state.", "Another structure of this formula, one built by analogy with a form of TlAg₅F₈, in space group I-4, lies 6 meV per atom below the crystal."]}, "run_times": {"this_property": ["r²SCAN relaxation in a fixed cell, 5 runs (14 atoms, 192 k-points): from 8 s (1 step) to 19 s (3 steps) on 16 vCPUs (AMD EPYC), summing to 68 s.", "r²SCAN single point with band energies, 3 runs (14 atoms, 45 k-points, bands at 39 k-points): 19 to 23 s each on 4 vCPUs (AMD EPYC), summing to 65 s.", "Together these used 22 vCPU-minutes."]}}